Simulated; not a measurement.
{"formula": "Sr3Sc2Bi4", "space_group": "C2/m", "property": "Seebeck coefficient against doping and temperature", "of": {"carriers": "holes"}, "method": {"name": "Boltzmann equation at a constant relaxation time, on HSE06's bands with spin–orbit coupling, as our own script fitted them to its levels and r²SCAN's", "program": "The DFT code and BoltzTraP2 26.3.1", "known_error": "In our tests on 16 doped crystals with gaps under 1 eV in r²SCAN, it missed 66 measured coefficients by 20 μV/K in the median, and nine in ten by under 70."}, "notes": ["BoltzTraP2 interpolated the bands from 219 k-points that symmetry leaves distinct, and misses further points near the edges by about 1 meV.", "The undoped values hang on the gap, and the coefficient above all on the assumption that electrons and holes have the same relaxation time. At 300 K they hold only for a perfect crystal, since a real one's defects can outnumber so few carriers. At 300 K the coefficient can be tens of μV/K off, since the sums count no state over 18 kT from the Fermi level.", "Each mass is that of one parabolic band with as many holes and the same conductivity or Seebeck coefficient. Those are of the holes alone, and count the undoped crystal's own among them.", "The values without an axis are for grains of all orientations side by side. In so low a symmetry the axes are the conductivity's principal ones, which are found anew at each doping and temperature.", "While one sign of carrier conducts, the coefficient depends on how the relaxation time changes with energy, and not on its length. The second set of values has scattering in proportion to the density of states, which in doped crystals missed measurements by more, nearly always falling short, and sometimes had the wrong sign.", "The highest power factor is sought among the dopings of 10¹⁷ to 10²¹ per cm³ that give the coefficient the carriers' own sign, and leave the Fermi level within 0.5 eV of the gap.", "Doping only moves the Fermi level in the static crystal's bands, which is crude at 10²¹ per cm³. Phonon drag and polarons are left out, and whether the crystal can be so doped or so heated isn't calculated.", "The remaining notes are on the crystal's structure and ground state.", "The ground state's two gaps alone don't show whether spin–orbit coupling has inverted the bands.", "Without spin–orbit coupling, the gap in r²SCAN+rVV10 of a compound of Pb, Bi or Po can be far wider than the real one, as it is in PbTe and Bi₂Te₃.", "With spin–orbit coupling a gap in r²SCAN+rVV10 is usually too narrow, unless the bands are inverted, so it needn't be nearer the real one than the gap without."], "caution": "Some of these results are doubtful; see the notes after them.", "values": {"net_doping_per_cm3": [1e+18, 1e+19, 1e+20, 1e+21], "seebeck_coefficient_microvolt_per_K": {"300 K": [494, 299, 128, 27], "600 K": [313, 374, 203, 62], "900 K": [170, 217, 242, 93]}, "seebeck_coefficient_with_scattering_by_density_of_states_microvolt_per_K": {"300 K": [432, 239, 75, -7], "600 K": [407, 321, 140, 6], "900 K": [271, 269, 183, 31]}, "seebeck_coefficient_by_axis_microvolt_per_K": {"best conducting": {"300 K": [495, 300, 130, 18], "600 K": [330, 375, 202, 47], "900 K": [162, 209, 234, 75]}, "second": {"300 K": [490, 296, 133, 47], "600 K": [333, 392, 224, 85], "900 K": [225, 266, 270, 117]}, "third": {"300 K": [493, 297, 109, 16], "600 K": [204, 338, 169, 89], "900 K": [108, 162, 223, 134]}}, "conductivity_over_relaxation_time_1e18_per_ohm_m_s": {"300 K": [0.032, 0.31, 2.9, 15], "600 K": [0.08, 0.27, 2.4, 14], "900 K": [0.53, 0.6, 2.0, 13]}, "conductivity_over_relaxation_time_by_axis_1e18_per_ohm_m_s": {"best conducting": {"300 K": [0.062, 0.61, 5.6, 30], "600 K": [0.15, 0.53, 4.7, 27], "900 K": [1.0, 1.2, 3.8, 23]}, "second": {"300 K": [0.02, 0.2, 1.8, 15], "600 K": [0.053, 0.18, 1.6, 13], "900 K": [0.37, 0.43, 1.5, 12]}, "third": {"300 K": [0.013, 0.13, 1.2, 2.2], "600 K": [0.033, 0.099, 0.81, 2.9], "900 K": [0.19, 0.21, 0.62, 3.4]}}, "undoped_seebeck_coefficient_microvolt_per_K": {"300 K": 372, "600 K": 242, "900 K": 164}, "undoped_seebeck_coefficient_with_scattering_by_density_of_states_microvolt_per_K": {"300 K": 785, "600 K": 408, "900 K": 270}, "undoped_seebeck_coefficient_by_axis_microvolt_per_K": {"best conducting": {"300 K": 504, "600 K": 264, "900 K": 155}, "second": {"300 K": 210, "600 K": 262, "900 K": 219}, "third": {"300 K": 137, "600 K": 115, "900 K": 101}}, "undoped_conductivity_over_relaxation_time_1e18_per_ohm_m_s": {"300 K": 0.00023, "600 K": 0.069, "900 K": 0.52}, "undoped_conductivity_over_relaxation_time_by_axis_1e18_per_ohm_m_s": {"best conducting": {"300 K": 0.00041, "600 K": 0.13, "900 K": 1.0}, "second": {"300 K": 0.00016, "600 K": 0.046, "900 K": 0.37}, "third": {"300 K": 0.00012, "600 K": 0.03, "900 K": 0.19}}, "undoped_carriers_of_each_sign_per_cm3": {"300 K": 5300000000000000.0, "600 K": 2.1e+18, "900 K": 1.9e+19}, "fermi_level_below_the_valence_band_top_eV": {"300 K": [-0.08, -0.02, 0.06, 0.26], "600 K": [-0.18, -0.11, 0.02, 0.24], "900 K": [-0.17, -0.15, -0.04, 0.22]}, "conductivity_mass_in_electron_masses": {"300 K": [0.89, 0.9, 0.98, 1.8], "600 K": [1.1, 1.1, 1.2, 2.0], "900 K": [1.4, 1.4, 1.5, 2.2]}, "seebeck_mass_in_electron_masses": {"300 K": [1.0, 1.0, 1.1, 0.9], "600 K": [1.1, 1.1, 1.1, 1.1], "900 K": [1.1, 1.1, 1.1, 1.1]}, "highest_power_factor_over_relaxation_time_1e10_W_per_m_K2_s": {"300 K": 4.7, "600 K": 10, "900 K": 15}, "doping_at_that_power_factor_per_cm3": {"300 K": 9e+19, "600 K": 2e+20, "900 K": 3e+20}, "seebeck_coefficient_at_that_power_factor_microvolt_per_K": {"300 K": 137, "600 K": 161, "900 K": 165}, "gap_of_these_bands_eV": 0.49}, "structure": {"cell": {"a": 15.142, "b": 4.785, "c": 10.553, "beta": 124.25}, "sites": [["Sr", "2a", 0, 0, 0], ["Sr", "4i", 0.3657, 0, 0.2636], ["Sc", "4i", 0.3212, 0, 0.6505], ["Bi", "4i", 0.0877, 0, 0.4037], ["Bi", "4i", 0.3224, 0, 0.916]], "relaxed_in": "r²SCAN+rVV10", "starting_structure": "a calculated one from the Alexandria database"}, "ground_state": {"method": "r²SCAN+rVV10", "program": "dft", "energy_above_hull_meV_per_atom": 75, "magnetic_order": "none"}, "notes_on_the_results": {"notes": ["The bands are r²SCAN's, corrected by a fit to HSE06's own levels at 53 k-points. Near the edges the fit misses a point that is left out of it by about 10 meV, on average.", "The bands have a gap of 0.49 eV, against a gap of 0.25 eV in r²SCAN with spin–orbit coupling. HSE06 was made self-consistent on a thin k-mesh, which can widen a narrow gap by about 0.05 eV.", "Within 0.3 eV of their top, the valence bands have maxima at the zone-boundary point k = (0, 0, 0.5) (one valley). Here k is in the reciprocal axes of the conventional cell. Near the conduction band's bottom the fit misses one of HSE06's own levels by 28 meV. Valleys with a barrier of under 15 meV between them count as one.", "The undoped crystal's own electrons and holes change the coefficient by 10 μV/K or more up to 10¹⁹ per cm³ at 600 K and up to 10²⁰ at 900 K, and the second set's often at heavier doping and lower temperature too. Those values hang on the gap, and on giving electrons and holes the same relaxation time."]}, "run_times": {"this_property": ["r²SCAN single point, 2 runs (9 atoms): 9 s (36 k-points) and 17 s (135 k-points) on 4 vCPUs (AMD EPYC).", "r²SCAN single point with band energies (9 atoms, 81 k-points, bands at 140 k-points): 12 s on 16 vCPUs (AMD EPYC).", "r²SCAN single point with band energies, 2 runs (9 atoms, 81 k-points): 16 s (bands at 15 k-points) and 21 s (bands at 45 k-points) on 4 vCPUs (AMD EPYC).", "r²SCAN+SOC single point with band energies, 6 runs (9 atoms, 60 k-points): from 20 s (bands at 11 k-points) to 70 s (bands at 83 k-points) on 16 vCPUs (Intel Xeon), summing to 3.4 min.", "Gaussian-process model of a hybrid's correction to the bands, 4 runs: 2 to 4 s each on 4 vCPUs (Intel Xeon), summing to 11 s.", "HSE06+SOC single point with band energies, 4 runs (9 atoms, 24 k-points, light settings): from 85 s (bands at 12 k-points) to 3.8 min (bands at 9 k-points) on 16 vCPUs, summing to 12 min.", "BoltzTraP2, band interpolation and Boltzmann transport (9 atoms, 9 bands, 219 irreducible k-points): 6 s on 4 vCPUs (Intel Xeon).", "BoltzTraP2, band interpolation and search for valleys (9 atoms, 9 bands, 219 irreducible k-points): 5 s on 4 vCPUs (Intel Xeon).", "Together these used 4.2 vCPU-hours."]}}